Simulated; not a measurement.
{"formula": "CuPdF5", "space_group": "Immm", "property": "band gap", "method": {"name": "HSE06, without phonons or spin–orbit coupling", "program": "dft", "known_error": "In our tests on 44 magnetic insulators of 3d metals, HSE06 missed the measured gap, mostly an edge of absorption, by 0.7 eV on average, and was usually too wide."}, "notes": ["Whether the gap is direct is judged in the zone of the magnetic cell, which is 4 times as large as the crystal's primitive cell and folds its bands.", "The remaining notes are on the crystal's structure and ground state.", "r²SCAN can choose the wrong magnetic order, or give one to a crystal that really has none."], "caution": "The crystal's structure or ground state is in some doubt; see the notes after the results.", "structure": {"cell": {"a": 3.61, "b": 6.396, "c": 7.91}, "sites": [["Cu", "2a", 0, 0, 0], ["Pd", "2c", 0.5, 0.5, 0], ["F", "2b", 0, 0.5, 0.5], ["F", "4g", 0, 0.3105, 0], ["F", "4i", 0, 0, 0.2537]], "relaxed_in": "r²SCAN", "starting_structure": "a calculated one from the Alexandria database"}, "values": {"band_gap_eV": 1.4, "gap_type": "indirect", "least_direct_gap_eV": 1.75, "sizes_of_the_largest_moments_within_atomic_spheres_μB": {"Cu": 0.84, "Pd": 0.69}}, "ground_state": {"method": "r²SCAN", "program": "dft", "energy_above_hull_meV_per_atom": 63, "band_gap_eV": 0.07, "magnetic_order": "antiferromagnetic"}, "notes_on_the_results": {"notes": ["The remaining notes are on the crystal's structure and ground state.", "In its magnetic order, a distortion shifts atoms by up to 0.01 Å, which is averaged out in the structure that is given."]}, "run_times": {"this_property": ["HSE06 single point with band energies, 6 runs (28 atoms, 24 k-points, spin-polarised): from 79 s (bands at 5 k-points) to 1.8 min (bands at 8 k-points) on 16 vCPUs (AMD EPYC), summing to 9.1 min."]}}